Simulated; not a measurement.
{"formula": "TiVO4", "space_group": "C2/m", "property": "vacancy", "of": {"defect": "O vacancy", "site": ["O", "4i", 0.1337, 0, 0.5147], "charge": 0}, "method": {"name": "r²SCAN+U (U = 1.4 eV on Ti and 1 eV on V) supercell, relaxed in a fixed cell", "program": "dft", "known_error": ""}, "notes": ["It is in a ferromagnetic supercell of 108 atoms that repeats every 11.2 Å.", "With a U, the energy of elemental O has a shift that is fitted to measured formation enthalpies.", "In the compound the chemical potential of O is at most its element's, and wherever it is lower, the vacancy costs less by as much.", "Only the neutral defect was calculated, though in a crystal with a gap a charged one may cost less.", "An element's sites are numbered in the order in which the structure lists them.", "The remaining notes are on the crystal's structure and ground state.", "r²SCAN+U can choose the wrong magnetic order, or give one to a crystal that really has none.", "A U can give moments to a compound with one d electron that really has none, as it does the metal SrVO₃, and VO₂, whose ions really pair."], "caution": "The crystal's structure or ground state is in some doubt; see the notes after the results.", "structure": {"cell": {"a": 12.203, "b": 3.741, "c": 6.45, "beta": 106.91}, "sites": [["Ti", "4i", 0.1006, 0, 0.197], ["V", "4i", 0.1982, 0, 0.7809], ["O", "4i", 0.0576, 0, 0.8724], ["O", "4i", 0.1337, 0, 0.5147], ["O", "4i", 0.2614, 0, 0.1454], ["O", "4i", 0.3593, 0, 0.7856]], "relaxed_in": "r²SCAN+U (U = 1.4 eV on Ti and 1 eV on V)", "starting_structure": "a calculated one from the Alexandria database"}, "values": {"formation_energy_with_its_atom_put_in_its_element_eV": 3.99, "element_as": "O₂'s fitted energy", "change_of_net_moment_muB": 2.0}, "ground_state": {"method": "r²SCAN+U", "program": "dft", "energy_above_hull_meV_per_atom": 5, "magnetic_order": "ferromagnetic", "kind_of_order_is_decided_in_this_method": false}, "notes_on_the_results": {"notes": ["Of the sites that DFT relaxed, the cheapest is O2.", "Relaxing moves the nearest atoms: 1 V by 0.31 Å outwards; 1 Ti by 0.29 Å outwards.", "The crystal's gap in r²SCAN+U is 1.24 eV, and the vacancy leaves 2.0 electrons in it, about 0.4 eV above the valence band.", "Taken as a simple anion's, the vacancy frees two electrons. A U can hold them on single atoms, so relaxations were started with them on chosen atoms, and with none chosen. In the lowest, they go mainly to 1 V at 1.7 Å and 1 V at 7.1 Å from the empty site. The moment within those atoms' spheres is 1.4 to 1.5 μB, against 0.7 in the crystal. Of the three starts, two ended in that state. The start on 1 V at 1.7 Å and 1 V at 3.9 Å ended with them on 1 V at 1.7 Å and 1 V at 3.9 Å, 0.06 eV higher. Other placements may be lower.", "A learned potential (PET-OMat) gave DFT its first guesses, and found no other low minimum by pushing the atoms around this vacancy. Also relaxed: O3, 0.74 eV higher (its largest move is Ti's 0.20 Å); O1, 0.85 eV higher (its largest move is Ti's 0.36 Å and its highest filled level lies about 0.4 eV above the valence band); O4, 0.92 eV higher (its largest move is O's 0.27 Å and its highest filled level lies about 0.6 eV above the valence band).", "The remaining notes are on the crystal's structure and ground state.", "The magnetic order is undecided, since the lowest states are too close to rank with confidence."]}, "run_times": {"this_property": ["The learned potential PET-OMat, relaxations of a supercell with a vacancy (107 atoms, 4 defect positions): 2.3 min on 16 vCPUs (AMD EPYC).", "r²SCAN+U single point, 5 runs (107 atoms, spin-polarised): from 1.8 min to 2.8 min (both of those: 6 k-points) on 16 vCPUs (AMD EPYC), summing to 11 min.", "r²SCAN+U single point, 2 runs (12 atoms, spin-polarised): 19 s (144 k-points) and 20 s (54 k-points) on 4 vCPUs (AMD EPYC).", "r²SCAN+U relaxation in a fixed cell, 13 runs (6 k-points, spin-polarised): from 2.2 min (108 atoms, 6 steps) to 9.3 min (107 atoms, 12 steps) on 16 vCPUs (AMD EPYC), summing to 57 min.", "Together these used 19 vCPU-hours.", "Its runs, timed or not, include those on the perfect crystal, but not any shared ones behind its element's energy."]}}